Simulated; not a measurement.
{"reaction": "TiBr4 + HF → TiFBr3 + HBr", "what": "Exchange of Br in titanium tetrabromide with HF, in the gas", "about": "Each species is calculated as one uncharged molecule in vacuum, in its lowest form found, whatever its form in a real solid, liquid or vapour. Molecules are chosen to fill series, and some have never been made.", "series": ["Exchange of Br in MBr4 with HF, in the gas", "Exchange of X in TiX4 with HF, in the gas", "Exchange of Br in TiBr4 with a co-reactant, in the gas"], "method": {"program": "The DFT code, in Gaussian basis sets, with all electrons and scalar relativity (X2C).", "structures": "Shapes, conformers and spins were searched with the learned potential OrbMol-v2. The lowest few of each spin were then relaxed in PBE0-D3(BJ), which also gave the harmonic vibrations. That used x2c-TZVPPall on C and H, and the energies' basis on other atoms.", "energies": "Single points on those structures, each with a search for lower electronic states, in x2c-TZVPPall (quadruple zeta from K on) with added diffuse functions, and with no counterpoise correction. Open shells are unrestricted, and so is a singlet where that lowers it. Each species has the spin that is lowest in ωB97M-V, which is the main method. ωB97M(2) is a double hybrid.", "CCSD(T)": "On restricted Hartree–Fock orbitals, in x2c-TZVPPall, plus MP2's change on going to x2c-QZVPPall with added diffuse functions. Hf to Hg instead have cc-pwCVTZ-PP and cc-pwCVQZ-PP, with core potentials. The valence is correlated, with any shells just under it, and the rest is frozen. It isn't extrapolated to a complete basis.", "thermal_terms": "An ideal gas at 1 bar, of rigid rotors with PBE0-D3(BJ)'s unscaled harmonic vibrations. The entropy of modes under about 100 cm⁻¹ is damped by Grimme's formula. Only one conformer counts, so entropies and free energies of floppy molecules are rough. All the methods share these terms, and the spin–orbit shift.", "charges_and_bond_orders": "Intrinsic charges and spin populations come from the DFT code's own form of intrinsic atomic orbitals, and bond orders are Wiberg–Mayer indices in similar orbitals.", "spin_orbit_coupling": "Only degenerate radicals' first-order lowering is counted, from their PBE0 orbitals, or for a free atom from the DFT code's built-in PBE atom."}, "check_against_measurements": "This reaction counts as unchecked, as the check had too few cases like it. On 30 measured exchange enthalpies (nearly all the mean, per ligand, of replacing all of a centre's halides, methyls or hydrides with HF or water), ωB97M-V is off by a mean of 5 kJ/mol (11%), and passes the marks that were set beforehand.", "check_of_the_search": "Of 139 random reactions that were searched again, with 2.5 times the effort and other random starts, 0 of 263 species and 2 of 32 saddles came out over 4 kJ/mol lower. The largest fall in a barrier was 41 kJ/mol (13%). The reaction enthalpies moved by a mean of 0.1 kJ/mol (0.04%). That leaves out 1 whose repeat hadn't ended.", "products_less_reactants": {"enthalpy_at_298_K_kJ_per_mol": {"ωB97M-V": -28.4, "PBE0-D3(BJ)": -16.0, "r²SCAN-D4": -25.3, "ωB97M(2)": -9.9, "CCSD(T)": -10.0}, "agreement": "The 5 values agree on its sign. They span 19 kJ/mol, or 65% of ωB97M-V's.", "its_parts_kJ_per_mol": {"ωB97M-V electronic energy": -21.5, "spin–orbit shift": 0.0, "PBE0-D3(BJ) zero-point energy": -5.3, "heating to 298 K": -1.6}, "PBE0-D3(BJ)_entropy_at_298_K_J_per_mol_K": 19, "ωB97M-V_Gibbs_energy_at_1_bar_kJ_per_mol": {"298 K": -34, "500 K": -39, "700 K": -44}, "D3(BJ)_dispersion's_part_of_PBE0's_value_kJ_per_mol": 6.5}, "barrier": {"path": "One step, in the reactant's spin, in which one molecule of the co-reactant binds to the centre, and passes a hydrogen to the leaving ligand's donor atom. No other mechanism was searched, and one may be faster. Any complex of the two reactants isn't calculated here. Where a Lewis acid meets a base such as NH3 or H2O, the barrier from their complex can be higher by 100 kJ/mol or more.", "search": "It's the lowest found in 16 tries with the learned potential OrbMol-v2, refined in PBE0-D3(BJ). It was followed downhill to both sides in PBE0-D3(BJ) too.", "check_against_measurements": "This kind of step is unchecked, as the check had no such case. A check on 9 measured activation energies (of β-hydride elimination from alkyls of B, Al and Ga, and of the decay of SiH4, Si2H6 and GeH4) missed its marks, as only 5 gave a saddle in PBE0. With ωB97M-V added for such saddles, 9 of the same cases give one, and ωB97M-V is off by a mean of 10 kJ/mol (6.3%), and most on Si2H6, whose saddle lies under its products. Its changes between like molecules are 83% off, and too few are clear for a verdict.", "from_the_separate_reactants_to_the_saddle_without_tunnelling": {"enthalpy_at_298_K_kJ_per_mol": {"ωB97M-V": 34.8, "PBE0-D3(BJ)": 31.4, "r²SCAN-D4": 19.9, "ωB97M(2)": 44.2, "CCSD(T)": 43.7}, "agreement": "The 5 values agree on its sign. They span 24 kJ/mol, or 70% of ωB97M-V's.", "its_parts_kJ_per_mol": {"ωB97M-V electronic energy": 45.6, "spin–orbit shift": 0.0, "PBE0-D3(BJ) zero-point energy": -6.0, "heating to 298 K": -4.8}, "PBE0-D3(BJ)_entropy_at_298_K_J_per_mol_K": -126, "ωB97M-V_Gibbs_energy_at_1_bar_kJ_per_mol": {"298 K": 72, "500 K": 98, "700 K": 124}, "D3(BJ)_dispersion's_part_of_PBE0's_value_kJ_per_mol": -5.8}, "saddle_in_PBE0-D3(BJ)": {"imaginary_wavenumber_cm⁻¹": 549, "breaking": [{"bond": "F–H", "length_Å": 1.209, "order": 0.3}, {"bond": "Ti–Br", "length_Å": 2.764, "order": 0.36}], "forming": [{"bond": "Br–H", "length_Å": 1.625, "order": 0.57}, {"bond": "Ti–F", "length_Å": 1.943, "order": 0.45}], "moving_hydrogen's_intrinsic_charge_e": 0.3, "centre's_intrinsic_charge_e": 1.18, "atoms_Å": "Ti 0.000 0.000 0.000; Br 0.831 -2.012 -0.820; Br 0.059 2.593 0.955; Br -1.183 -0.717 1.850; Br -1.471 0.597 -1.679; F 1.812 0.694 0.120; H 1.381 1.742 0.540"}}, "rates": {"method": "Transition-state theory for this one path, with no tunnelling or recrossing, for a free precursor molecule in 100 Pa of the co-reactant. It's capped where the step or its reverse would outrun the collisions of hard spheres 5 Å across. Where the two bind by over about 90 kJ/mol, most of the precursor can be held as their complex, and reacts more slowly than this. It's the forward rate alone, in the high-pressure limit, so a small molecule at a reactor's pressure can be far slower, and a surface far faster. The rates aren't checked against measurements, and an error of 10 kJ/mol changes one 8-fold at 300 °C. The methods share their entropies, whose error can be tenfold too, and isn't in the spread.", "200 °C": {"log10_of_the_rate_per_s": {"ωB97M-V": -0.5, "PBE0-D3(BJ)": -0.1, "r²SCAN-D4": 1.2, "ωB97M(2)": -1.5, "CCSD(T)": -1.4}, "spread_across_methods_in_powers_of_ten": 2.7, "in_ωB97M-V": {"set_by": "the saddle", "ΔH_kJ_per_mol": 34, "log10_of_the_prefactor_of_exp(−ΔH/RT)_per_s": 3.3}}, "300 °C": {"log10_of_the_rate_per_s": {"ωB97M-V": 0.3, "PBE0-D3(BJ)": 0.6, "r²SCAN-D4": 1.6, "ωB97M(2)": -0.6, "CCSD(T)": -0.5}, "spread_across_methods_in_powers_of_ten": 2.2, "in_ωB97M-V": {"set_by": "the saddle", "ΔH_kJ_per_mol": 34, "log10_of_the_prefactor_of_exp(−ΔH/RT)_per_s": 3.4}}, "400 °C": {"log10_of_the_rate_per_s": {"ωB97M-V": 0.8, "PBE0-D3(BJ)": 1.1, "r²SCAN-D4": 2.0, "ωB97M(2)": 0.1, "CCSD(T)": 0.1}, "spread_across_methods_in_powers_of_ten": 1.9, "in_ωB97M-V": {"set_by": "the saddle", "ΔH_kJ_per_mol": 35, "log10_of_the_prefactor_of_exp(−ΔH/RT)_per_s": 3.5}}}, "species": [{"species": "TiBr4", "name": "titanium tetrabromide", "formula": "Br4Ti", "spin": "singlet", "starts_relaxed": {"by the learned potential": 16, "by DFT, until clearly higher": 3}, "in_PBE0-D3(BJ)": {"bonds_to_the_centre": [{"ligand": "Br", "count": 4, "distances_Å": {"Ti–Br": 2.311}, "bond_order": 1.12, "relaxed_force_constant_N_per_m": 223, "ligand's_intrinsic_charge_e": -0.26}], "angles_degrees": {"Br–Ti–Br": [109, 110]}, "centre's_charge_e": {"intrinsic": 1.04, "Bader": 1.91}, "dipole_moment_D": 0.0, "highest_filled_level_eV": -8.73, "orbital_gap_eV": 5.1, "zero_point_energy_kJ_per_mol": 11.0, "entropy_at_298_K_J_per_mol_K": 387, "strongest_harmonic_infrared_bands_[cm⁻¹,km/mol]": [[399, 279]], "atoms_Å": "Ti 0.000 0.000 0.000; Br 1.681 -1.258 -0.967; Br 0.692 2.196 0.197; Br -0.484 -0.845 2.096; Br -1.889 -0.092 -1.327"}}, {"species": "HF", "name": "hydrogen fluoride", "formula": "HF", "smiles": "F", "spin": "singlet"}, {"species": "TiFBr3", "name": "tribromofluorotitanium", "formula": "Br3FTi", "spin": "singlet", "starts_relaxed": {"by the learned potential": 16, "by DFT, until clearly higher": 3}, "in_PBE0-D3(BJ)": {"bonds_to_the_centre": [{"ligand": "F", "count": 1, "distances_Å": {"Ti–F": 1.731}, "bond_order": 0.94, "relaxed_force_constant_N_per_m": 472, "ligand's_intrinsic_charge_e": -0.41}, {"ligand": "Br", "count": 3, "distances_Å": {"Ti–Br": 2.316}, "bond_order": 1.1, "relaxed_force_constant_N_per_m": 224, "ligand's_intrinsic_charge_e": -0.28}], "angles_degrees": {"Br–Ti–Br": [110], "Br–Ti–F": [109]}, "centre's_charge_e": {"intrinsic": 1.24, "Bader": 2.06}, "dipole_moment_D": 0.44, "highest_filled_level_eV": -8.78, "orbital_gap_eV": 5.17, "zero_point_energy_kJ_per_mol": 14.6, "entropy_at_298_K_J_per_mol_K": 381, "strongest_harmonic_infrared_bands_[cm⁻¹,km/mol]": [[281, 4], [408, 230], [779, 159]], "atoms_Å": "Ti 0.000 0.000 0.000; F 0.412 -1.679 0.095; Br 0.098 0.686 -2.210; Br 1.500 1.228 1.267; Br -2.144 0.309 0.819"}}, {"species": "HBr", "name": "hydrogen bromide", "formula": "HBr", "smiles": "Br", "spin": "singlet"}], "run_times": ["search over shapes, conformers and spins, with the learned potential OrbMol-v2, 4 runs (2 to 5 atoms): 10 to 18 s each on 4 vCPUs (AMD EPYC).", "PBE0-D3(BJ) relaxations and vibrations, in the DFT code, 4 runs (2 to 5 atoms): 4 to 673 s each on 4 vCPUs (AMD EPYC).", "single points in four functionals, with PBE0's charges and bond orders, in the DFT code, 4 runs (2 to 5 atoms): 9 to 146 s each on 4 vCPUs (AMD EPYC).", "CCSD(T) in a triple-zeta basis, and MP2 in a quadruple-zeta one, in the DFT code, 3 runs (5 to 7 atoms): 56 to 224 s each on 16 vCPUs (AMD EPYC).", "CCSD(T) in a triple-zeta basis, and MP2 in a quadruple-zeta one, in the DFT code, 2 runs (2 atoms): 3 s each on 4 vCPUs (AMD EPYC).", "search for the saddle point, with the learned potential OrbMol-v2 (7 atoms): 67 s on 4 vCPUs (AMD EPYC).", "PBE0-D3(BJ) saddle search and vibrations, in the DFT code (7 atoms): 701 s on 8 vCPUs (AMD EPYC).", "single points in four functionals, with PBE0's charges and bond orders, in the DFT code (7 atoms): 132 s on 8 vCPUs (AMD EPYC)."]}